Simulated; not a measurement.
{"formula": "BaCu2SnS4", "space_group": "C2", "property": "relaxed structure and formation energy", "method": {"name": "r²SCAN", "program": "dft", "known_error": "On compounds other than oxides and halides in our tests, it missed measured formation enthalpies by 0.06 eV per atom and volumes by 1.6% on average. Its competing phases and elements may have used any of our builds. Put on one zero, their energies agreed within 0.13 meV per atom in nine of ten, but about one magnetic run in fifty ended in another state."}, "notes": ["A learned potential took the relaxation's first steps, and DFT finished it. No distortion of lower symmetry was looked for, except any that an order of spins or orbitals brings, so the crystal may be unstable against one.", "The values with spin–orbit coupling rest on a further run, with no atom moved. All the others leave it out.", "The hull is built from a list of measured and predicted phases of these elements, in the same method. Most of those were relaxed by a learned potential and then loosely by DFT, which in a few left the potential's cell as it was.", "In our tests the cohesive energies of 22 transition metals missed by 0.4 eV per atom on average, and a compound carries its elements' errors in proportion.", "A label such as S1 counts that element's sites, in the structure's order.", "The formation energy is relative to bcc Ba, fcc Cu, grey Sn and orthorhombic S₈.", "r²SCAN puts Cu's and Ag's filled d levels too high, so such a compound's gap is typically 0.6 to 1.1 eV too narrow, and can close."], "values": {"formation_energy_eV_per_atom": -0.939, "energy_above_hull_meV_per_atom": 29, "cohesive_energy_eV_per_atom": 4.05, "band_gap_eV": 1.21, "gap_is_direct": false, "least_direct_gap_eV": 1.29, "density_g_per_cm3": 4.39, "volume_Å3_per_atom": 24.16, "magnetic_order": "none", "formation_energy_with_spin_orbit_eV_per_atom": -0.937, "band_gap_with_spin_orbit_eV": 1.21, "least_direct_gap_with_spin_orbit_eV": 1.27, "dimensions_of_bonding": 3, "is_polar": true, "nearest_neighbours_Å": {"Cu–S": 2.22, "Sn–S": 2.42, "Ba–S": 3.27}, "neighbours": {"Ba": "8 S (4 at 3.27, 2 at 3.33 and 2 at 3.35 Å)", "Cu": "3 S (1 at 2.22, 1 at 2.23 and 1 at 2.31 Å) [CuS₃, flat, with angles of 102, 113 and 144°]", "Sn": "4 S (2 at 2.42 and 2 at 2.43 Å) [SnS₄ tetrahedron, angles 104 to 116°]", "S1": "1 Cu at 2.23 Å, 1 Sn at 2.42 Å (Cu–S–Sn 89°) and 2 Ba at 3.27 Å", "S2": "2 Cu at 2.22 and 2.31 Å, 1 Sn at 2.43 Å and 2 Ba at 3.33 and 3.35 Å"}, "shortest_distances_of_other_pairs_Å": {"Cu–Sn": 3.25, "Cu–Cu": 3.41, "Ba–Cu": 3.66}, "lowest_mixture_of_other_formulas": [{"formula": "Cu3SnS4", "space_group": "I-42m", "share_of_atoms": 0.5, "formation_energy_eV_per_atom": -0.435, "structure_is_from": "Alexandria"}, {"formula": "Ba2SnS4", "space_group": "P2_1/c", "share_of_atoms": 0.438, "formation_energy_eV_per_atom": -1.684, "structure_is_from": "the Materials Project"}, {"formula": "Cu", "share_of_atoms": 0.062}], "energy_above_that_mixture_meV_per_atom": 15}, "measured": ["Measured on Cu2BaSnS4 (P31): band gap 1.95 eV.", "Measured on Cu2BaSnS4 (trigonal, P31): band gap 1.96 eV.", "Measured on Cu2BaSnS4 (phase not stated): band gap 2.0 eV (approximate experimental value).", "Measured on Cu2BaSnS4 (trigonal, P31): band gap 1.88 eV.", "Measured on Cu2BaSnS4 (trigonal, P31): density 4.582 g/cm³ (calculated from X-ray cell).", "Measured on Cu2BaSnS4 (trigonal, P31): density 4.616 g/cm³ (single crystal, calculated from X-ray cell).", "Measured on Cu2BaSnS4 (trigonal, P31): density 4.574 g/cm³ (single crystal, calculated from X-ray cell)."], "structure": {"cell": {"a": 10.816, "b": 6.32, "c": 7.514, "beta": 131.18}, "sites": [["Ba", "2a", 0, 0, 0], ["Cu", "4c", 0.2003, 0.9423, 0.6227], ["Sn", "2b", 0, 0.505, 0.5], ["S", "4c", 0.1715, 0.7397, 0.8357], ["S", "4c", 0.1765, 0.2696, 0.4968]], "relaxed_in": "r²SCAN", "before_relaxation": {"source": "a calculated one from the Alexandria database", "space_group": "C2", "cell": {"a": 10.902, "b": 6.359, "c": 7.587, "beta": 131.02}, "sites": [["Ba", "2a", 0, 0, 0], ["Cu", "4c", 0.1987, 0.9412, 0.6217], ["Sn", "2b", 0, 0.5044, 0.5], ["S", "4c", 0.1718, 0.7391, 0.8356], ["S", "4c", 0.1785, 0.269, 0.4987]]}}, "notes_on_the_results": {"notes": ["Through its 8 S, Ba shares edges with 4 Cu and 2 Sn, and corners with 8 Ba, 4 Cu and 4 Sn. Through its 3 S, Cu shares edges with 2 Ba, and corners with 2 Ba, 2 Cu (Cu–S–Cu 132°) and 3 Sn. Through its 4 S, Sn shares edges with 2 Ba, and corners with 4 Ba and 6 Cu.", "The crystal lies 29 meV per atom above another structure of this formula, one from the Materials Project in space group P3_121. That structure has a formation energy of −0.968 eV per atom and 23.2 Å³ per atom, and is listed with 24 atoms in its primitive cell. On its own mesh of k-points, that structure's gap is 0.8 eV in r²SCAN (a full calculation, which looks between those k-points, may find it up to 1 eV narrower, or closed). The Materials Project or the COD lists a sample in that space group.", "No moments survive from a start with parallel spins.", "The band gap is indirect, from the zone-boundary point k = (1, 0, 0) to Γ. The least direct gap lies at Γ. Here k is in the reciprocal axes of the conventional cell."]}, "run_times": {"relaxation_and_ground_state": ["The learned potential PET-MAD, first guess at the structure, which DFT may not use (8 atoms): 10 s on 4 vCPUs (Intel Xeon).", "r²SCAN single point, 3 runs (8 atoms): from 8 s (32 k-points) to 23 s (6×6×6 k-mesh) on 4 vCPUs (AMD EPYC), summing to 46 s.", "r²SCAN relaxation (8 atoms, 45 k-points, 4 steps): 17 s on 4 vCPUs (AMD EPYC).", "r²SCAN single point with band energies, 2 runs (8 atoms, 45 k-points): 11 s (bands at 21 k-points) and 31 s (bands at 116 k-points) on 4 vCPUs (AMD EPYC).", "r²SCAN+SOC single point with band energies (8 atoms, 32 k-points, bands at 10 k-points): 22 s on 4 vCPUs (AMD EPYC).", "Together these used 9.1 vCPU-minutes."]}}